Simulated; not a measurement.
{"formula": "Nb4NiSi", "space_group": "P4/mcc", "property": "orbital make-up of the electronic states", "method": {"name": "r²SCAN, with Löwdin's projections of the states", "program": "our DFT code", "known_error": "In our tests on 61 crystals, our DFT code and VASP agreed within 0.05 eV on a centre and 1 point on a share nine times in ten, but another choice of orbitals often changes a share by 10 to 60% of itself, and typically moves a centre by 0.1 eV, or by 0.3 for an early metal's d and 0.7 for a metal's p."}, "notes": ["Our DFT code projects the states on free atoms' orbitals, made orthogonal by Löwdin's method, and our own script averages over energy, so counts and shares are approximate.", "A shell's centre is the mean energy of the middle 80% of its filled states, over all its element's atoms, and its marks are the means around their 10% and 90% points. Its count includes its share of the bonds, so a formally empty shell has one too.", "Energies are from the Fermi level, and states are counted down to −12 eV, or −17 for Nb 4d and Si 3p. A shell may have gaps between its marks, so its centre is a mean and needn't be a level. Weight in a distant band can pull a mark far out, and the centre too.", "Densities of states are of both spins, and are converged to about 5%, except beside narrow peaks and in dips. Those at the Fermi level are averaged over about 0.1 eV, so beside a steep edge they take in its tail.", "The rest of the states lies in shells that aren't named, such as most elements' outer s, or in no orbital, as between the atoms. Most metals' empty p shells aren't projected on, so their neighbours' counts and shares take in part of that weight.", "The remaining notes are on the crystal's structure and ground state.", "A real form can lie above another if it is made at high pressure or temperature. DFT can also misrank two forms, as r²SCAN puts rutile above anatase, and hcp Co above bcc."], "caution": "The crystal's structure or ground state is in some doubt; see the notes after the results.", "values": {"filled_shells": {"Nb 4d": {"electrons_per_atom": 4.3, "centre_eV": -2.08, "lower_mark_eV": -4.4, "upper_mark_eV": -0.4}, "Ni 3d": {"electrons_per_atom": 8.7, "centre_eV": -2.73, "lower_mark_eV": -3.8, "upper_mark_eV": -1.2}, "Si 3p": {"electrons_per_atom": 2.9, "centre_eV": -3.83, "lower_mark_eV": -7.4, "upper_mark_eV": -1.4}}, "states_at_the_fermi_level_per_eV_per_atom": 0.86, "mean_states_per_eV_per_atom_in_ranges_from_the_fermi_level": {"−1.5 to 0 eV": 0.99, "−0.3 to 0 eV": 0.91, "0 to 0.3 eV": 0.73, "0 to 1.5 eV": 0.72}, "shares_at_the_fermi_level_percent": {"Nb 4d": 77, "Ni 3d": 10, "Si 3p": 1, "the rest": 11}, "states_at_the_fermi_level_per_eV_per_atom_of_its_element": {"Nb 4d": 0.99, "Ni 3d": 0.53, "Si 3p": 0.065}}, "structure": {"cell": {"a": 6.218, "c": 4.947}, "sites": [["Nb", "8m", 0.155, 0.3364, 0], ["Ni", "2a", 0, 0, 0.25], ["Si", "2c", 0.5, 0.5, 0.25]], "relaxed_in": "r²SCAN", "starting_structure": "a calculated one from the Materials Project"}, "ground_state": {"method": "r²SCAN", "program": "our DFT code", "energy_above_hull_meV_per_atom": 50, "magnetic_order": "none"}, "notes_on_the_results": {"notes": ["Within 1.5 eV of the Fermi level the density of states, per eV and atom and averaged over about 0.1 eV, is highest (1.38) at −1.15 eV. Within 1.5 eV of the Fermi level it is lowest (0.58) at +1.10 eV.", "The remaining notes are on the crystal's structure and ground state.", "The crystal lies 50 meV per atom above another structure of this formula, one from our own calculations in space group P4/nbm."]}, "run_times": {"this_property": ["Our DFT code, r²SCAN single point with density of states (12 atoms, 252 k-points, 1,573-point k-mesh for the density of states): 15 s on 16 vCPUs (AMD EPYC)."]}}